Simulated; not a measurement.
{"formula": "CdBeSe2", "space_group": "Pna2_1", "property": "orbital make-up of the electronic states", "method": {"name": "r²SCAN, with Löwdin's projections of the states", "program": "our DFT code", "known_error": "In our tests on 61 crystals, our DFT code and VASP agreed within 0.05 eV on a centre and 1 point on a share nine times in ten, but another choice of orbitals often changes a share by 10 to 60% of itself, and typically moves a centre by 0.1 eV, or by 0.3 for an early metal's d and 0.7 for a metal's p."}, "notes": ["Our DFT code projects the states on free atoms' orbitals, made orthogonal by Löwdin's method, and our own script averages over energy, so counts and shares are approximate.", "A shell's centre is the mean energy of the middle 80% of its filled states, over all its element's atoms, and its marks are the means around their 10% and 90% points. Its count includes its share of the bonds, so a formally empty shell has one too.", "In our tests against measurement (in arXiv:1505.05245 and arXiv:2007.11150), r²SCAN put the d states of Zn and Cd 1.6 to 3.2 eV too high.", "Energies are from the valence-band top, and states are counted down to −17 eV. A shell may have gaps between its marks, so its centre is a mean and needn't be a level. Weight in a distant band can pull a mark far out, and the centre too.", "The shares of the highest filled and the lowest empty state are means over any states that are degenerate with them. Those within 0.3 eV can differ, since a flatter band nearby can outweigh that state.", "These states are calculated without spin–orbit coupling, which would split Se 4p.", "The remaining notes are on the crystal's structure and ground state.", "The gap in r²SCAN is typically 20 to 30% too narrow, by our tests."], "caution": "Some of these results are doubtful; see the notes after them.", "structure": {"cell": {"a": 6.785, "b": 8.032, "c": 6.525}, "sites": [["Cd", "4a", 0.0887, 0.1227, 0], ["Be", "4a", 0.0719, 0.6258, 0.0014], ["Se", "4a", 0.0534, 0.5982, 0.6575], ["Se", "4a", 0.109, 0.1518, 0.5961]], "relaxed_in": "r²SCAN", "starting_structure": "a calculated one from the Alexandria database"}, "values": {"filled_shells": {"Cd 4d": {"electrons_per_atom": 10.0, "centre_eV": -7.9, "lower_mark_eV": -8.1, "upper_mark_eV": -7.7}, "Se 4p": {"electrons_per_atom": 4.8, "centre_eV": -2.28, "lower_mark_eV": -4.6, "upper_mark_eV": -0.7}}, "shares_within_0.3_eV_of_the_valence_band_top_percent": {"Se 4p": 93, "Cd 4d": 3, "the rest": 5}, "shares_within_0.3_eV_of_the_conduction_band_bottom_percent": {"Se 4p": 16, "the rest": 84}, "shares_of_the_highest_filled_state_percent": {"Se 4p": 94, "Cd 4d": 3, "the rest": 3}, "shares_of_the_lowest_empty_state_percent": {"Se 4p": 10, "the rest": 90}}, "ground_state": {"method": "r²SCAN", "program": "our DFT code", "energy_above_hull_meV_per_atom": 26, "magnetic_order": "none"}, "notes_on_the_results": {"notes": ["The rest of the states lies in shells that aren't named, such as most elements' outer s, or in no orbital, as between the atoms. At the conduction-band bottom it is so large that the named shells are a poor description. Most metals' empty p shells aren't projected on, so their neighbours' counts and shares take in part of that weight."]}, "run_times": {"this_property": ["Our DFT code, r²SCAN single point with density of states (16 atoms, 48 k-points, 504-point k-mesh for the density of states): 48 s on 16 vCPUs (AMD EPYC)."]}}